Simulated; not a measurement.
{"series": "Si2Cl6* → SiCl2SiCl3* + Cl* on NbSi₂(10-12)", "what_changes": "the layer that covers the face", "about": "These values are gathered from the members' own records, and the series may have further members that aren't given here. A pair of members is compared in the methods that have both. The methods disagree on it if two put it in opposite orders, each by more than any stated margin, and it's otherwise too close to tell if one is within that margin. Signs are counted likewise. A percentage is null where the mean size is within the margin. Agreement between methods doesn't show that they're right.", "quantities": [{"quantity": "the top above the free molecule, in eV", "methods_and_checks": ["Plane-wave PAW DFT. rev-vdW-DF2 made the structures and vibrations, from starts that learned potentials proposed, and r²SCAN+rVV10, optB88-vdW and RPBE are single points on those structures. optB88-vdW is close kin to rev-vdW-DF2, so their agreement shows little. RPBE has no dispersion, so it binds large fragments too weakly, to the slab and to each other. A star marks what is adsorbed. Energies are electronic, with no zero-point energy unless they say so. PET-MAD ran with D3 dispersion. A covered cell keeps its whole layer, and no barrier to getting through that is counted. Against 15 barriers of small molecules on Ru, Rh, Ir and NiAl, derived from measurements (three are those of functionals that match molecular beams, one of them RPBE), the mean absolute error was 0.41 eV (46% of the mean size) in rev-vdW-DF2, 0.50 (55%) in r²SCAN+rVV10, 0.35 (39%) in optB88-vdW and 0.16 (18%) in RPBE. On average rev-vdW-DF2 put the 7 from the gas 0.56 eV (77%) too low, the 5 splittings on the surface 0.29 eV (31%) too low and the 3 recombinations 0.28 eV (22%) too high. In rev-vdW-DF2, 29 differences between them of over 0.2 eV (0.87 on average) were 58% off, and 86% had the right sign. So rev-vdW-DF2 missed our pass mark (0.2 eV and 25%, with differences under 50% off and 85% right in sign). RPBE met it. Trends between faces are barely tested. No measured case had a halogen, a precursor or a large ligand, or was on Mo or a silicide. That check is of clean faces. Among spectators only two values were checked, water's binding among O on Ru and CO's barrier to burning among O on Rh (with 0.44 of a layer, against the measured 0.5), and the mean absolute error was 0.18 eV (20% of the mean size) in rev-vdW-DF2, 0.33 (37%) in r²SCAN+rVV10, 0.18 (21%) in optB88-vdW and 0.27 (30%) in RPBE. These are too few for a pass."], "members": [{"member": "none", "rev-vdW-DF2": -0.23, "r²SCAN+rVV10": -0.14, "optB88-vdW": -0.34, "RPBE": 1.14}, {"member": "N(CH3)2*, 5 in the cell, or 3.3 a nm²", "note": "Its own record lists doubts. ", "rev-vdW-DF2": -0.54, "r²SCAN+rVV10": -0.59, "optB88-vdW": -0.73, "RPBE": 1.74}, {"member": "CH3O*, 6 in the cell, or 3.9 a nm²", "note": "Its own record lists doubts. ", "rev-vdW-DF2": -0.19, "r²SCAN+rVV10": -0.08, "optB88-vdW": -0.42, "RPBE": 1.55}, {"member": "Br*, 8 in the cell, or 5.2 a nm²", "note": "Its own record lists doubts.", "rev-vdW-DF2": 0.39, "r²SCAN+rVV10": 0.51, "optB88-vdW": 0.23, "RPBE": 2.07}, {"member": "I*, 8 in the cell, or 5.2 a nm²", "note": "The reactants are still whole on both sides of this saddle, so it only changes how they're bound. ", "rev-vdW-DF2": 0.56, "r²SCAN+rVV10": 0.73, "optB88-vdW": 0.42, "RPBE": 2.44}, {"member": "CH3*, 10 in the cell, or 6.5 a nm²", "note": "On the lowest proposed path DFT found no saddle, and its products relaxed straight back to the reactants. The path may rise further, so the barrier is a lower bound for it. Its own record lists doubts. ", "rev-vdW-DF2": 1.17, "r²SCAN+rVV10": 1.41, "optB88-vdW": 0.91, "RPBE": 3.4}, {"member": "Cl*, 12 in the cell, or 7.8 a nm²", "note": "On the lowest proposed path DFT couldn't converge this step's saddle, so the barrier is only an estimate, which may be too high or too low. Its own record lists doubts.", "rev-vdW-DF2": 1.77, "r²SCAN+rVV10": 2.1, "optB88-vdW": 1.61, "RPBE": 3.97}, {"member": "F*, 21 in the cell, or 13.7 a nm²", "note": "Its own record lists doubts.", "rev-vdW-DF2": 1.6, "r²SCAN+rVV10": 1.66, "optB88-vdW": 1.26, "RPBE": 2.95}, {"member": "Si*, 21 in the cell, or 13.7 a nm²", "note": "Its own record lists doubts. ", "rev-vdW-DF2": -0.38, "r²SCAN+rVV10": -0.3, "optB88-vdW": -0.56, "RPBE": 0.93}], "agreement": {"margin": 0.05, "all methods but RPBE": {"on_each_member's_sign": {"agree": 9, "disagree": 0}, "on_each_pair's_order": {"agree": 35, "disagree": 1}}, "all methods": {"on_each_member's_sign": {"agree": 5, "disagree": 4}, "on_each_pair's_order": {"agree": 31, "disagree": 5}}, "r²SCAN+rVV10 against rev-vdW-DF2": {"on_each_member's_sign": {"agree": 9, "disagree": 0}, "on_each_pair's_order": {"agree": 35, "disagree": 0, "too_close_to_tell": 1}, "mean_difference": 0.128, "mean_absolute_difference_as_percent_of_the_mean_size": 18.3, "mean_absolute_difference_in_changes_between_members_as_percent_of_their_mean_size": 12.1}, "optB88-vdW against rev-vdW-DF2": {"on_each_member's_sign": {"agree": 9, "disagree": 0}, "on_each_pair's_order": {"agree": 35, "disagree": 0, "too_close_to_tell": 1}, "mean_difference": -0.197, "mean_absolute_difference_as_percent_of_the_mean_size": 25.9, "mean_absolute_difference_in_changes_between_members_as_percent_of_their_mean_size": 7.7}, "RPBE against rev-vdW-DF2": {"on_each_member's_sign": {"agree": 5, "disagree": 4}, "on_each_pair's_order": {"agree": 31, "disagree": 4, "too_close_to_tell": 1}, "mean_difference": 1.78, "mean_absolute_difference_as_percent_of_the_mean_size": 234.8, "mean_absolute_difference_in_changes_between_members_as_percent_of_their_mean_size": 44.7}}}]}